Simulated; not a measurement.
{"formula": "Ba2AcUO6", "space_group": "P2_1/c", "property": "effective masses", "method": {"name": "r²SCAN+U without spin–orbit coupling or phonons, as the bare bands' conductivity masses, averaged over each edge's carriers at 300 K", "program": "The DFT code and BoltzTraP2 26.3.1"}, "notes": ["A carrier's mass is the harmonic mean over directions.", "The distance to the next band is the least at one k-point, among the states within 0.1 eV of the edge.", "A density-of-states mass is that of one band with both spins which would hold as many carriers.", "The moments are held in their order, which a real crystal may have lost at 300 K. Another order, even of nearly the same energy, can halve or double a heavy mass.", "Values are capped at 50 mₑ. A heavier mass is only rough, and the interpolation's noise can make it far too light.", "These masses can depend strongly on the U, and with the same U two codes differed by a quarter in one of our tests. Real carriers in such a crystal may hop as small polarons, which are left out.", "In reality an actinide's 5f bands are much changed by spin–orbit coupling and by correlation, which are left out, so the figures for any edge that is made of them are only a rough guide.", "Coordinates of k are in the reciprocal axes of the conventional cell.", "The remaining notes are on the crystal's structure and ground state.", "The ground state's moments on uranium are the spins alone, without the orbital moments that spin–orbit coupling brings. The real moments on uranium, and their order, may be quite different, or they may vanish.", "In our tests on UO₂, CeO₂ and CeF₃, the gap in r²SCAN+U was about 1 to 3 eV too narrow (against the measured gaps in Chen and Kaltsoyannis, J. Phys. Chem. C 126, 11426, 2022; Lukens et al., Chemical Science, 2023; and Itoh et al., Journal of Luminescence, 2009).", "With spin–orbit coupling a gap in r²SCAN+U is usually too narrow, so it needn't be nearer the real one than the gap without.", "r²SCAN+U can choose the wrong magnetic order, or give one to a crystal that really has none."], "caution": "Some of these results are doubtful; see the notes after them.", "values": {"electron_mass_mₑ": 2.2, "electron_masses_by_direction_mₑ": {"at 10° from the normal to the ab plane": 1.5, "along b": 2.6, "at 10° from a": 3.4}, "electron_density_of_states_mass_mₑ": 1.8, "effective_density_of_conduction_states_at_300_K_per_cm3": 6.1e+19, "conduction_bottom_at": "zone-boundary point k = (0.5, 0, 0)", "distance_to_the_next_conduction_band_of_its_spin_eV": 0.0, "distance_to_the_conduction_bottom_of_the_other_spin_eV": 0.21, "hole_mass_mₑ": "over 50", "hole_masses_by_direction_mₑ": {"at 11° from the normal to the bc plane": "over 50", "along b": "over 50", "at 11° from c": "over 50"}, "hole_density_of_states_mass_mₑ": 28, "effective_density_of_valence_states_at_300_K_per_cm3": 3.8e+21, "valence_top_at": "Γ", "distance_to_the_next_valence_band_of_its_spin_eV": 0.0, "distance_to_the_valence_top_of_the_other_spin_eV": 1.14}, "structure": {"cell": {"a": 6.335, "b": 6.404, "c": 10.962, "beta": 124.91}, "sites": [["Ba", "4e", 0.2596, 0.0344, 0.7495], ["Ac", "2a", 0, 0, 0], ["U", "2d", 0.5, 0, 0.5], ["O", "4e", 0.1739, 0.0345, 0.2693], ["O", "4e", 0.2764, 0.6926, 0.0481], ["O", "4e", 0.3655, 0.2269, 0.0557]], "relaxed_in": "r²SCAN+U (U = 1 eV on uranium)", "starting_structure": "a calculated one from the Alexandria database"}, "ground_state": {"method": "r²SCAN+U", "program": "dft", "energy_above_hull_meV_per_atom": 0, "magnetic_order": "ferromagnetic", "kind_of_order_is_decided_in_this_method": false}, "notes_on_the_results": {"notes": ["The valence band comes within 0.02 eV of its top at the zone-boundary point k = (0.5, 0, 0) too.", "Holes, whose edge lies at Γ: 330 mₑ at 11° from the normal to the bc plane, 900 along b and 1500 at 11° from c, with a harmonic mean of 620. Their band comes within 0.02 eV of that edge at the zone-boundary point k = (0.5, 0, 0), where the gap counts as direct. Their density-of-states mass, that of one band with both spins which would hold as many carriers as all their valleys do, is 28.4 mₑ. At the edge's own wavevector, the next band of its spin lies 0.01 eV lower. Among the states within 0.1 eV of the edge, that vertical distance falls to zero. The other spin's edge lies about 1.14 eV lower.", "The remaining notes are on the crystal's structure and ground state.", "The magnetic order is undecided, since the lowest states are too close to rank with confidence.", "The gap depends on the order: in r²SCAN+U and on the same k-points, another state, with opposed spins and no net moment, has a gap that is 0.11 eV wider."], "on_the_method": {"known_error": "We have no test on magnets or on bands as narrow as its holes', whose masses depend strongly on the functional and the U, and whose real carriers often hop as small polarons."}}, "run_times": {"this_property": ["r²SCAN+U single point with band energies, 5 runs (20 atoms, 108 k-points, spin-polarised): from 36 s (bands at 48 k-points) to 12 min (bands at 320 k-points) on 16 vCPUs, summing to 36 min.", "BoltzTraP2, band interpolation and Boltzmann transport (20 atoms, 20 bands, 562 irreducible k-points): 8 s on 4 vCPUs (AMD EPYC).", "Together these used 9.5 vCPU-hours."]}}